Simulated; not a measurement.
{"formula": "Pd3P2S8", "space_group": "P-3m1", "property": "point defect", "of": {"defect": "Cl on S's site", "site": ["S", "2d", "1/3", "2/3", 0.5972]}, "method": {"name": "r²SCAN+rVV10 supercell at one k-point, searched from several starting structures in PBEsol, corrected for its size, and set against HSE06's band edges", "program": "VASP 6.6.1, with our DFT code for the band edges and the permittivity, and pydefect 0.10.1 for the correction", "known_error": "Twenty donors' levels were 0.15 eV from measured ones on average, but the seven deeper than 0.1 eV were 0.4 off and the worst 1.4; formation energies were 0.5 eV off for Schottky and Frenkel pairs, nearly all in halides, and a like calculation of neutral oxygen vacancies was 0.8 eV off."}, "notes": ["Only the nearest neighbours are listed, so longer bonds may be left out. In such a compound of Pd, HSE06's gap may be too wide as well as too narrow, and the levels' depths err with it. The edges' error also passes into the formation energies of charged states, and of those with a shallow or localised carrier.", "The remaining notes are on the crystal's structure and ground state.", "The gap in r²SCAN+rVV10 is typically 20 to 30% too narrow, by our tests."], "caution": "Some of these results are doubtful; see the notes after them.", "structure": {"cell": {"a": 6.882, "c": 7.242}, "sites": [["Pd", "3e", 0.5, 0, 0], ["P", "2d", "1/3", "2/3", 0.3333], ["S", "2d", "1/3", "2/3", 0.5972], ["S", "6i", 0.1794, 0.8206, 0.1872]], "relaxed_in": "r²SCAN+rVV10", "starting_structure": "a measured one from the Crystallography Open Database"}, "values": {"host_band_gap_eV": 2.6, "stable_charges": [1, -1], "further_charges_may_be_stable": true, "transition_levels": [{"charges": "+1/-1", "above_valence_band_eV": 1.9, "below_conduction_band_eV": 0.7}], "formation_energy_with_fermi_level_at_valence_band_top_eV": {"+1": -0.55, "0": 1.43, "-1": 3.24}, "formation_energy_with_fermi_level_in_mid_gap_eV": 0.75, "growth_for_these_energies": {"favours_the_defect": "most", "chemical_potentials_from_elements_at_0_K_eV": {"Cl": -1.2, "S": -0.18}, "in_equilibrium_with": ["Cl₂ gas at 1000 K and 1 bar", "solid PdPS from the Materials Project", "solid PdS from the Materials Project"]}, "capture_of_a_carrier": {"charge_before": -1, "captures": "hole", "zero_phonon_line_eV": 1.82, "relaxation_energy_eV": 0.59, "mean_phonon_energy_meV": 26, "huang_rhys_factor": 23.3, "classical_barrier_to_nonradiative_capture_eV": 0.63, "emission_peak_if_radiative_eV": 1.22, "emission_width_at_300_K_eV": 0.43}}, "ground_state": {"method": "r²SCAN+rVV10", "program": "our DFT code", "energy_above_hull_meV_per_atom": 0, "magnetic_order": "none"}, "notes_on_the_results": {"notes": ["Charges from +1 to −1 were calculated, in a supercell of 52 atoms whose images lie 10.0 Å apart. There, at one mean-value k-point, away from Γ, VASP relaxed ten defect structures with PBEsol, and then, with r²SCAN+rVV10, the best at each charge that the defect held. A relaxation stops, often at its first step in the second functional, once it is predicted to gain under 4 meV more in the first or 8 meV in the second, and that gain is counted. One that runs out of steps may have up to 50 meV left. The size correction (after Kumagai and Oba) uses a static permittivity of 6.9 to 8.1 by axis. Of two sites it is on the one that is lowest at a charge of +1, by 0.95 eV in PBEsol. Its other charges were started only there, and on another site its levels may differ.", "Aligned by the mean electrostatic potential, HSE06's valence-band top lies 0.57 eV below r²SCAN+rVV10's, and its conduction-band bottom 0.36 eV above r²SCAN+rVV10's, whose gap is 1.67 eV with the supercell's settings. Unless it is said below, a deep level stays put while those edges move, so its depth changes by that edge's shift.", "The level (+1/−1) takes more than one electron at once, but there the charge 0 lies 0.08 eV higher, so near that a negative U isn't shown.", "At a charge of +1, it has 1 P at 1.99 Å, where S had 1 P at 1.91 Å. At a charge of −1, it has 1 P at 2.32 Å, where S had 1 P at 1.91 Å, and lies 0.9 Å off the site.", "At a charge of −1 the defect can capture a hole from the valence-band top, which frees 1.82 eV. The atoms then move, by 4.3 amu^½ Å in mass-weighted distance, and give 0.59 eV to phonons, so the emission peaks at 1.22 eV. Of that relaxation, 0.03 eV is the correction for the cell's size, mostly for the ions' polarisation beyond it. The motion and its forces are only those within the cell. By the forces that set off that motion, the phonons' mean energy is 26 meV, and so the Huang–Rhys factor is 23. That makes the band 0.29 eV wide at half its height in the cold, and 0.43 eV at 300 K. The two states' parabolas cross 0.63 eV up, which is the classical barrier to capture without light. Any error in HSE06's gap passes into these energies. This capture is at the level (0/−1), 1.82 eV above the valence-band top and 0.78 eV below the conduction-band bottom. That isn't among the levels above, since the state at a charge of 0 misses being stable by 0.08 eV where it comes nearest. In that state, with one unpaired electron and 79% of the atoms' spin on one S, one P and one Cl, it has 1 P at 2.13 Å, where S had 1 P at 1.91 Å, and lies 0.6 Å off the site. Stiff modes rule the phonons' mean energy, so the Huang–Rhys factor is a lower bound. In our tests in GaN, this method's emission peaks were 0.15 to 0.9 eV too low.", "Cl₂ is taken as no richer than at 1000 K and 1 bar, and all else is at 0 K. With the Fermi level less than 0.55 eV above the valence-band top its energy is below zero, so it would form until it had pushed the Fermi level back."]}, "run_times": {"this_property": ["Our DFT code, r²SCAN single point, 2 runs (13 atoms): 10 s (48 k-points) and 12 s (144 k-points) on 4 vCPUs (AMD EPYC).", "Our DFT code, r²SCAN single point with band energies, 3 runs (13 atoms): from 9 s (48 k-points, bands at 19 k-points) to 13 s (48 k-points, bands at 40 k-points) on 4 vCPUs (AMD EPYC), summing to 33 s.", "Our DFT code, HSE06 single point (13 atoms, 48 k-points): 34 s on 16 vCPUs (AMD EPYC).", "Our DFT code, r²SCAN DFPT Γ-point phonons, permittivity and Born charges with their ground state (13 atoms, 4×4×4 k-mesh, further k-points of its own for the field's response): 40 s on 16 vCPUs (AMD EPYC).", "pydefect, finite-size charge corrections, 13 runs: 2 s each on 4 vCPUs (Intel Xeon), summing to 26 s.", "Its runs, timed or not, include those on the perfect crystal, and any on an element, but not those behind its hull of competing phases."]}}